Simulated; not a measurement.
{"formula": "LiGa(SeO3)2", "space_group": "I-42d", "property": "infrared spectrum", "method": {"name": "r²SCAN, from the harmonic vibrations at Γ and the Born charges", "program": "dft", "known_error": "In our tests of r²SCAN on 200 measured infrared and Raman lines of 41 crystals, half of the frequencies were within 1.6% and nine in ten within 7%, soft ones worst, but no intensity was compared with a measurement."}, "notes": ["By symmetry, the optical modes are 14A1 + 14B1, seen in Raman spectra alone; 15B2 + 29E, seen in both Raman and infrared spectra; and 16A2, seen in neither.", "Only a few kinds of bond are examined in naming a mode's motion, so it may also stretch others.", "The lines are at their harmonic, transverse frequencies. Stability away from Γ wasn't calculated. Intensities are areas, averaged over directions and for a mole of the formula as it's written. A relative one has the largest as 100, and is null where symmetry forbids the line. Brackets give the direction of the field that is absorbed. Only the main shares of the kinetic energy are given.", "The remaining notes are on the crystal's structure and ground state.", "The gap in r²SCAN is typically 20 to 30% too narrow, by our tests."], "values": {"infrared_active_lines": 44, "strongest_line_cm-1": 735, "its_intensity_km_per_mol": 1372, "total_intensity_km_per_mol": 5725, "highest_polar_longitudinal_frequency_cm-1": 856, "lines": [{"frequency_cm-1": 47, "symmetry": "B2 (∥ c)", "relative_intensity": 0, "raman_active": true, "kinetic_energy": "Se 59%, O 38%", "motion": "shifts SeO₃ groups"}, {"frequency_cm-1": 58, "symmetry": "A2", "relative_intensity": null, "raman_active": false, "kinetic_energy": "O 44%, Li 23%, Se 21%"}, {"frequency_cm-1": 84, "symmetry": "A2", "relative_intensity": null, "raman_active": false, "kinetic_energy": "O 38%, Se 37%, Ga 16%"}, {"frequency_cm-1": 87, "symmetry": "B2 (∥ c)", "relative_intensity": 0, "raman_active": true, "kinetic_energy": "Se 47%, O 25%, Ga 22%", "motion": "shifts SeO₃ groups"}, {"frequency_cm-1": 92, "symmetry": "A1", "relative_intensity": null, "raman_active": true, "kinetic_energy": "Se 62%, O 30%", "motion": "shifts SeO₃ groups"}, {"frequency_cm-1": 93, "symmetry": "E (⊥ c)", "relative_intensity": 0, "raman_active": true, "kinetic_energy": "Se 54%, O 34%", "motion": "shifts SeO₃ groups"}, {"frequency_cm-1": 102, "symmetry": "B1", "relative_intensity": null, "raman_active": true, "kinetic_energy": "Se 45%, O 39%, Ga 15%", "motion": "shifts SeO₃ groups"}, {"frequency_cm-1": 120, "symmetry": "E (⊥ c)", "relative_intensity": 0, "raman_active": true, "kinetic_energy": "O 39%, Ga 25%, Se 20%"}, {"frequency_cm-1": 126, "symmetry": "E (⊥ c)", "relative_intensity": 0, "raman_active": true, "kinetic_energy": "Se 64%, O 34%", "motion": "shifts SeO₃ groups"}, {"frequency_cm-1": 131, "symmetry": "A2", "relative_intensity": null, "raman_active": false, "kinetic_energy": "Se 58%, O 15%"}, {"frequency_cm-1": 137, "symmetry": "E (⊥ c)", "relative_intensity": 0, "raman_active": true, "kinetic_energy": "Se 41%, O 36%"}, {"frequency_cm-1": 138, "symmetry": "A1", "relative_intensity": null, "raman_active": true, "kinetic_energy": "Se 57%, Ga 23%, O 20%", "motion": "shifts SeO₃ groups"}, {"frequency_cm-1": 140, "symmetry": "B1", "relative_intensity": null, "raman_active": true, "kinetic_energy": "Se 65%, O 17%, Ga 16%", "motion": "shifts SeO₃ groups"}, {"frequency_cm-1": 143, "symmetry": "E (⊥ c)", "relative_intensity": 3, "raman_active": true, "kinetic_energy": "Se 63%, O 30%", "motion": "shifts SeO₃ groups"}, {"frequency_cm-1": 151, "symmetry": "E (⊥ c)", "relative_intensity": 0, "raman_active": true, "kinetic_energy": "Se 64%, O 30%", "motion": "shifts SeO₃ groups"}, {"frequency_cm-1": 153, "symmetry": "B1", "relative_intensity": null, "raman_active": true, "kinetic_energy": "Se 60%, O 34%"}, {"frequency_cm-1": 154, "symmetry": "A2", "relative_intensity": null, "raman_active": false, "kinetic_energy": "Ga 34%, Se 32%, O 31%"}, {"frequency_cm-1": 158, "symmetry": "A1", "relative_intensity": null, "raman_active": true, "kinetic_energy": "Se 55%, O 33%", "motion": "shifts SeO₃ groups"}, {"frequency_cm-1": 171, "symmetry": "A2", "relative_intensity": null, "raman_active": false, "kinetic_energy": "O 56%, Se 34%", "motion": "shifts SeO₃ groups"}, {"frequency_cm-1": 184, "symmetry": "B2 (∥ c)", "relative_intensity": 3, "raman_active": true, "kinetic_energy": "Ga 38%, O 26%, Li 23%"}, {"frequency_cm-1": 185, "symmetry": "E (⊥ c)", "relative_intensity": 1, "raman_active": true, "kinetic_energy": "Ga 45%, O 40%, Se 15%"}, {"frequency_cm-1": 185, "symmetry": "A1", "relative_intensity": null, "raman_active": true, "kinetic_energy": "Se 42%, Ga 31%, O 27%"}, {"frequency_cm-1": 198, "symmetry": "B1", "relative_intensity": null, "raman_active": true, "kinetic_energy": "O 47%, Ga 32%, Se 20%"}, {"frequency_cm-1": 198, "symmetry": "E (⊥ c)", "relative_intensity": 0, "raman_active": true, "kinetic_energy": "O 52%, Ga 23%, Se 20%"}, {"frequency_cm-1": 202, "symmetry": "A2", "relative_intensity": null, "raman_active": false, "kinetic_energy": "O 44%, Se 24%, Ga 20%"}, {"frequency_cm-1": 219, "symmetry": "B2 (∥ c)", "relative_intensity": 3, "raman_active": true, "kinetic_energy": "O 66%, Ga 15%", "motion": "turns SeO₃ groups"}, {"frequency_cm-1": 225, "symmetry": "E (⊥ c)", "relative_intensity": 0, "raman_active": true, "kinetic_energy": "O 31%, Ga 30%, Li 21%"}, {"frequency_cm-1": 227, "symmetry": "B2 (∥ c)", "relative_intensity": 12, "raman_active": true, "kinetic_energy": "O 84%", "motion": "turns SeO₃ groups"}, {"frequency_cm-1": 229, "symmetry": "A2", "relative_intensity": null, "raman_active": false, "kinetic_energy": "Ga 53%, O 31%, Se 15%"}, {"frequency_cm-1": 231, "symmetry": "A1", "relative_intensity": null, "raman_active": true, "kinetic_energy": "O 90%", "motion": "turns SeO₃ groups"}, {"frequency_cm-1": 239, "symmetry": "B1", "relative_intensity": null, "raman_active": true, "kinetic_energy": "O 71%, Se 18%", "motion": "turns SeO₃ groups"}, {"frequency_cm-1": 239, "symmetry": "B2 (∥ c)", "relative_intensity": 0, "raman_active": true, "kinetic_energy": "Li 36%, Ga 35%, Se 18%"}, {"frequency_cm-1": 244, "symmetry": "E (⊥ c)", "relative_intensity": 6, "raman_active": true, "kinetic_energy": "O 61%, Ga 29%", "motion": "turns SeO₃ groups"}, {"frequency_cm-1": 255, "symmetry": "B1", "relative_intensity": null, "raman_active": true, "kinetic_energy": "O 70%, Se 16%"}, {"frequency_cm-1": 262, "symmetry": "E (⊥ c)", "relative_intensity": 1, "raman_active": true, "kinetic_energy": "O 51%, Ga 36%"}, {"frequency_cm-1": 266, "symmetry": "B2 (∥ c)", "relative_intensity": 1, "raman_active": true, "kinetic_energy": "Ga 29%, O 28%, Li 24%"}, {"frequency_cm-1": 267, "symmetry": "E (⊥ c)", "relative_intensity": 7, "raman_active": true, "kinetic_energy": "O 66%, Se 17%"}, {"frequency_cm-1": 276, "symmetry": "A2", "relative_intensity": null, "raman_active": false, "kinetic_energy": "O 80%"}, {"frequency_cm-1": 292, "symmetry": "E (⊥ c)", "relative_intensity": 8, "raman_active": true, "kinetic_energy": "O 78%"}, {"frequency_cm-1": 298, "symmetry": "A1", "relative_intensity": null, "raman_active": true, "kinetic_energy": "O 88%", "motion": "turns SeO₃ groups"}, {"frequency_cm-1": 313, "symmetry": "B2 (∥ c)", "relative_intensity": 20, "raman_active": true, "kinetic_energy": "O 80%"}, {"frequency_cm-1": 316, "symmetry": "E (⊥ c)", "relative_intensity": 17, "raman_active": true, "kinetic_energy": "O 81%", "motion": "turns SeO₃ groups"}, {"frequency_cm-1": 327, "symmetry": "B1", "relative_intensity": null, "raman_active": true, "kinetic_energy": "O 82%"}, {"frequency_cm-1": 327, "symmetry": "A1", "relative_intensity": null, "raman_active": true, "kinetic_energy": "O 88%", "motion": "turns SeO₃ groups"}, {"frequency_cm-1": 329, "symmetry": "E (⊥ c)", "relative_intensity": 8, "raman_active": true, "kinetic_energy": "O 62%, Li 28%"}, {"frequency_cm-1": 344, "symmetry": "A2", "relative_intensity": null, "raman_active": false, "kinetic_energy": "O 49%, Li 39%"}, {"frequency_cm-1": 414, "symmetry": "A2", "relative_intensity": null, "raman_active": false, "kinetic_energy": "O 50%, Li 30%"}, {"frequency_cm-1": 417, "symmetry": "A1", "relative_intensity": null, "raman_active": true, "kinetic_energy": "O 60%, Li 32%", "motion": "bends SeO₃ groups"}, {"frequency_cm-1": 421, "symmetry": "E (⊥ c)", "relative_intensity": 0, "raman_active": true, "kinetic_energy": "O 82%", "motion": "bends SeO₃ groups"}, {"frequency_cm-1": 424, "symmetry": "B2 (∥ c)", "relative_intensity": 6, "raman_active": true, "kinetic_energy": "O 72%"}, {"frequency_cm-1": 427, "symmetry": "E (⊥ c)", "relative_intensity": 2, "raman_active": true, "kinetic_energy": "O 48%, Li 38%"}, {"frequency_cm-1": 455, "symmetry": "B1", "relative_intensity": null, "raman_active": true, "kinetic_energy": "O 91%", "motion": "bends SeO₃ groups"}, {"frequency_cm-1": 463, "symmetry": "B2 (∥ c)", "relative_intensity": 14, "raman_active": true, "kinetic_energy": "Li 58%, O 39%"}, {"frequency_cm-1": 464, "symmetry": "E (⊥ c)", "relative_intensity": 0, "raman_active": true, "kinetic_energy": "O 90%", "motion": "bends SeO₃ groups"}, {"frequency_cm-1": 467, "symmetry": "B1", "relative_intensity": null, "raman_active": true, "kinetic_energy": "O 65%, Li 20%", "motion": "bends SeO₃ groups"}, {"frequency_cm-1": 471, "symmetry": "B2 (∥ c)", "relative_intensity": 0, "raman_active": true, "kinetic_energy": "O 63%, Li 21%", "motion": "bends SeO₃ groups"}, {"frequency_cm-1": 472, "symmetry": "E (⊥ c)", "relative_intensity": 11, "raman_active": true, "kinetic_energy": "O 53%, Li 34%"}, {"frequency_cm-1": 473, "symmetry": "A1", "relative_intensity": null, "raman_active": true, "kinetic_energy": "O 60%, Li 27%", "motion": "bends SeO₃ groups"}, {"frequency_cm-1": 475, "symmetry": "A2", "relative_intensity": null, "raman_active": false, "kinetic_energy": "O 55%, Li 40%"}, {"frequency_cm-1": 482, "symmetry": "E (⊥ c)", "relative_intensity": 7, "raman_active": true, "kinetic_energy": "O 59%, Li 29%", "motion": "bends SeO₃ groups"}, {"frequency_cm-1": 483, "symmetry": "A2", "relative_intensity": null, "raman_active": false, "kinetic_energy": "O 73%, Li 17%", "motion": "bends SeO₃ groups"}, {"frequency_cm-1": 485, "symmetry": "A1", "relative_intensity": null, "raman_active": true, "kinetic_energy": "O 67%, Li 23%", "motion": "bends SeO₃ groups"}, {"frequency_cm-1": 495, "symmetry": "E (⊥ c)", "relative_intensity": 55, "raman_active": true, "kinetic_energy": "O 56%, Li 37%"}, {"frequency_cm-1": 502, "symmetry": "B1", "relative_intensity": null, "raman_active": true, "kinetic_energy": "Li 50%, O 47%"}, {"frequency_cm-1": 502, "symmetry": "B2 (∥ c)", "relative_intensity": 0, "raman_active": true, "kinetic_energy": "O 75%, Se 18%", "motion": "bends SeO₃ groups"}, {"frequency_cm-1": 520, "symmetry": "E (⊥ c)", "relative_intensity": 10, "raman_active": true, "kinetic_energy": "O 76%, Se 15%", "motion": "bends SeO₃ groups"}, {"frequency_cm-1": 526, "symmetry": "A1", "relative_intensity": null, "raman_active": true, "kinetic_energy": "O 76%", "motion": "bends SeO₃ groups"}, {"frequency_cm-1": 528, "symmetry": "B1", "relative_intensity": null, "raman_active": true, "kinetic_energy": "O 77%", "motion": "bends SeO₃ groups"}, {"frequency_cm-1": 529, "symmetry": "A2", "relative_intensity": null, "raman_active": false, "kinetic_energy": "O 78%", "motion": "bends SeO₃ groups"}, {"frequency_cm-1": 535, "symmetry": "E (⊥ c)", "relative_intensity": 0, "raman_active": true, "kinetic_energy": "O 64%, Li 21%", "motion": "bends SeO₃ groups"}, {"frequency_cm-1": 661, "symmetry": "E (⊥ c)", "relative_intensity": 1, "raman_active": true, "kinetic_energy": "O 83%, Se 17%", "motion": "stretches Se–O antisymmetrically"}, {"frequency_cm-1": 691, "symmetry": "A1", "relative_intensity": null, "raman_active": true, "kinetic_energy": "O 85%, Se 15%", "motion": "stretches Se–O antisymmetrically"}, {"frequency_cm-1": 698, "symmetry": "B2 (∥ c)", "relative_intensity": 70, "raman_active": true, "kinetic_energy": "O 88%", "motion": "stretches Se–O antisymmetrically"}, {"frequency_cm-1": 699, "symmetry": "E (⊥ c)", "relative_intensity": 11, "raman_active": true, "kinetic_energy": "O 84%, Se 15%", "motion": "stretches Se–O antisymmetrically"}, {"frequency_cm-1": 699, "symmetry": "A2", "relative_intensity": null, "raman_active": false, "kinetic_energy": "O 81%, Se 19%", "motion": "stretches Se–O antisymmetrically"}, {"frequency_cm-1": 711, "symmetry": "B2 (∥ c)", "relative_intensity": 24, "raman_active": true, "kinetic_energy": "O 84%", "motion": "stretches Se–O antisymmetrically"}, {"frequency_cm-1": 719, "symmetry": "A1", "relative_intensity": null, "raman_active": true, "kinetic_energy": "O 84%, Se 15%", "motion": "stretches Se–O antisymmetrically"}, {"frequency_cm-1": 722, "symmetry": "B1", "relative_intensity": null, "raman_active": true, "kinetic_energy": "O 83%, Se 16%", "motion": "stretches Se–O antisymmetrically"}, {"frequency_cm-1": 725, "symmetry": "A2", "relative_intensity": null, "raman_active": false, "kinetic_energy": "O 84%, Se 15%", "motion": "stretches Se–O antisymmetrically"}, {"frequency_cm-1": 735, "symmetry": "E (⊥ c)", "relative_intensity": 100, "raman_active": true, "kinetic_energy": "O 85%", "motion": "stretches Se–O antisymmetrically"}, {"frequency_cm-1": 799, "symmetry": "E (⊥ c)", "relative_intensity": 0, "raman_active": true, "kinetic_energy": "O 87%", "motion": "stretches Se–O"}, {"frequency_cm-1": 812, "symmetry": "B1", "relative_intensity": null, "raman_active": true, "kinetic_energy": "O 91%", "motion": "stretches Se–O"}, {"frequency_cm-1": 822, "symmetry": "B2 (∥ c)", "relative_intensity": 0, "raman_active": true, "kinetic_energy": "O 91%", "motion": "stretches Se–O symmetrically"}, {"frequency_cm-1": 835, "symmetry": "E (⊥ c)", "relative_intensity": 10, "raman_active": true, "kinetic_energy": "O 91%", "motion": "stretches Se–O symmetrically"}, {"frequency_cm-1": 838, "symmetry": "A2", "relative_intensity": null, "raman_active": false, "kinetic_energy": "O 91%", "motion": "stretches Se–O symmetrically"}, {"frequency_cm-1": 850, "symmetry": "A1", "relative_intensity": null, "raman_active": true, "kinetic_energy": "O 92%", "motion": "stretches Se–O symmetrically"}, {"frequency_cm-1": 850, "symmetry": "E (⊥ c)", "relative_intensity": 0, "raman_active": true, "kinetic_energy": "O 89%", "motion": "stretches Se–O"}, {"frequency_cm-1": 853, "symmetry": "B1", "relative_intensity": null, "raman_active": true, "kinetic_energy": "O 85%", "motion": "stretches Se–O"}]}, "structure": {"cell": {"a": 10.565, "c": 9.878}, "sites": [["Li", "8d", 0.0645, 0.25, 0.125], ["Ga", "8d", 0.788, 0.25, 0.125], ["Se", "16e", 0.0536, 0.7254, 0.841], ["O", "16e", 0.0726, 0.7061, 0.253], ["O", "16e", 0.0825, 0.2046, 0.7906], ["O", "16e", 0.1596, 0.6827, 0.4978]], "relaxed_in": "r²SCAN", "starting_structure": "a measured one from the Crystallography Open Database"}, "ground_state": {"method": "r²SCAN", "program": "dft", "energy_above_hull_meV_per_atom": 0, "magnetic_order": "none"}, "notes_on_the_results": {"notes": ["The Born charges, as means over directions and each element's atoms, are 1.06 for Li, 3.67 for Ga, 2.69 for Se and −1.68 for O. A line's dipole needn't follow from the mean Born charges, since their principal values run from 1.44 to 3.53 for Se and from −3.09 to −0.88 for O."]}, "run_times": {"this_property": ["r²SCAN DFPT Γ-point phonons, permittivity and Born charges with their ground state (40 atoms, 3×3×3 k-mesh, further k-points of its own for the field's response): 4.3 min on 16 vCPUs (Intel Xeon)."]}}